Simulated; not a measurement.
{"formula": "AcAg4Cd2", "space_group": "I4/mmm", "property": "Bader charges", "method": {"name": "r²SCAN, with Bader's analysis of the density", "program": "our DFT code", "known_error": "In our tests on over 100 crystals, our DFT code's and VASP's mean charges of an element differed by 0.01 e in the median, and by about 0.3 e at most, in perchlorates, where our DFT code's match a calculation with all the electrons."}, "notes": ["A Bader charge is not an oxidation state: in a salt it's usually smaller, and in an alloy it also counts how the atoms share the space.", "Our own script averages the atoms' charges, and gives any maximum of the density on a bond between two like atoms of a non-metal or metalloid to those atoms.", "Electrons between the atoms, as in an electride, count as an atom's unless the density has a maximum there.", "The values leave out spin–orbit coupling."], "structure": {"cell": {"a": 7.318, "c": 5.668}, "sites": [["Ac", "2a", 0, 0, 0], ["Ag", "8h", 0.3092, 0.3092, 0], ["Cd", "4d", 0, 0.5, 0.25]], "relaxed_in": "r²SCAN", "starting_structure": "a calculated one from the Alexandria database"}, "values": {"mean_charges_e": {"Ac": 1.68, "Ag": -0.48, "Cd": 0.12}, "mean_basin_volumes_Å3": {"Ac": 25.4, "Ag": 21.6, "Cd": 19.9}}, "ground_state": {"method": "r²SCAN", "program": "our DFT code", "energy_above_hull_meV_per_atom": 0, "magnetic_order": "none"}, "run_times": {"this_property": ["Our DFT code, r²SCAN single point with Bader charges (7 atoms, 9×9×9 k-mesh): 36 s on 4 vCPUs (Intel Xeon)."]}}